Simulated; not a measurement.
{"formula": "Cs3NaZn2Sn2", "space_group": "Pm", "property": "Bader charges", "method": {"name": "r²SCAN, with Bader's analysis of the density", "program": "our DFT code", "known_error": "In our tests on over 100 crystals, our DFT code's and VASP's mean charges of an element differed by 0.01 e in the median, and by about 0.3 e at most, in perchlorates, where our DFT code's match a calculation with all the electrons."}, "notes": ["Sites are numbered by element in the order of the structure's list, and are given only where an element's atoms differ by 0.05 e or more.", "A Bader charge is not an oxidation state: in a salt it's usually smaller, and in an alloy it also counts how the atoms share the space.", "Our own script averages the atoms' charges, and gives any maximum of the density on a bond between two like atoms of a non-metal or metalloid to those atoms.", "The values leave out spin–orbit coupling."], "caution": "The crystal's structure or ground state is in some doubt; see the notes after the results.", "structure": {"cell": {"a": 6.888, "b": 6.237, "c": 7.807, "beta": 105.14}, "sites": [["Cs", "1a", 0, 0, 0], ["Cs", "1a", 0.3725, 0, 0.6992], ["Cs", "1b", 0.1301, 0.5, 0.3613], ["Na", "1b", 0.7363, 0.5, 0.6507], ["Zn", "2c", 0.5912, 0.2322, 0.2186], ["Sn", "1a", 0.8052, 0, 0.4728], ["Sn", "1b", 0.4516, 0.5, 0.9635]], "relaxed_in": "r²SCAN", "starting_structure": "a calculated one from the Open Quantum Materials Database"}, "values": {"mean_charges_e": {"Cs": 0.67, "Na": 0.77, "Zn": -0.23, "Sn": -1.16}, "charges_of_unlike_sites_e": {"Sn1": -1.2, "Sn2": -1.11}, "mean_basin_volumes_Å3": {"Cs": 43.0, "Na": 15.2, "Zn": 30.3, "Sn": 59.4}}, "ground_state": {"method": "r²SCAN", "program": "our DFT code", "energy_above_hull_meV_per_atom": 46, "magnetic_order": "none"}, "notes_on_the_results": {"notes": ["The remaining notes are on the crystal's structure and ground state.", "The crystal's relaxation moved far from the starting structure.", "In r²SCAN, a gap as narrow as this crystal's is often half the real one, or less."]}, "run_times": {"this_property": ["Our DFT code, r²SCAN single point with Bader charges (8 atoms, 120 k-points): 41 s on 4 vCPUs (Intel Xeon)."]}}